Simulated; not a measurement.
{"formula": "Rb5BrCl4", "space_group": "C2/m", "property": "relaxed structure and formation energy", "method": {"name": "r²SCAN+rVV10", "program": "dft"}, "notes": ["A learned potential took the relaxation's first steps, and DFT finished it. No distortion of lower symmetry was looked for, except any that an order of spins or orbitals brings, so the crystal may be unstable against one.", "The hull is built from a list of measured and predicted phases of these elements, in the same method. Most of those were relaxed by a learned potential and then loosely by DFT, which in a few left the potential's cell as it was.", "A label such as Rb1 counts that element's sites, in the structure's order.", "The formation energy is relative to bcc Rb, solid Br₂ and Cl₂ molecules.", "Our list of phases has no other structure of this formula, so none was compared.", "The gap of a halide in r²SCAN+rVV10 is typically 25 to 35% too narrow, by our tests."], "values": {"formation_energy_eV_per_atom": -2.215, "energy_above_hull_meV_per_atom": 7, "cohesive_energy_eV_per_atom": 3.3, "band_gap_eV": 5.14, "gap_is_direct": true, "least_direct_gap_eV": 5.14, "density_g_per_cm3": 2.99, "volume_Å3_per_atom": 36.04, "magnetic_order": "none", "dimensions_of_bonding": 3, "is_polar": false, "nearest_neighbours_Å": {"Rb–Cl": 3.26, "Rb–Br": 3.37}, "neighbours": {"Rb1": "6 Cl at 3.29 Å [RbCl₆ octahedron]", "Rb2": "5 Cl (1 at 3.26, 2 at 3.29 and 2 at 3.30 Å) and 1 Br at 3.37 Å [RbCl₅Br octahedron]", "Rb3": "4 Cl (2 at 3.27, 1 at 3.29 and 1 at 3.31 Å) and 2 Br at 3.38 Å [RbCl₄Br₂ octahedron]", "Br": "6 Rb (2 at 3.37 and 4 at 3.38 Å)", "Cl1": "6 Rb (2 at 3.27, 3 at 3.29 and 1 at 3.31 Å)", "Cl2": "6 Rb (1 at 3.26, 3 at 3.29 and 2 at 3.30 Å)"}, "lowest_mixture_of_other_formulas": [{"formula": "RbCl", "space_group": "Pm-3m", "share_of_atoms": 0.8, "formation_energy_eV_per_atom": -2.282, "structure_is_from": "the Materials Project"}, {"formula": "RbBr", "space_group": "Pm-3m", "share_of_atoms": 0.2, "formation_energy_eV_per_atom": -1.985, "structure_is_from": "the Materials Project"}], "energy_above_that_mixture_meV_per_atom": 7}, "structure": {"cell": {"a": 15.492, "b": 4.671, "c": 11.444, "beta": 119.49}, "sites": [["Rb", "2a", 0, 0, 0], ["Rb", "4i", 0.2021, 0, 0.8071], ["Rb", "4i", 0.3947, 0, 0.6042], ["Br", "2c", 0, 0, 0.5], ["Cl", "4i", 0.2019, 0, 0.2966], ["Cl", "4i", 0.4023, 0, 0.1007]], "relaxed_in": "r²SCAN+rVV10", "before_relaxation": {"source": "a calculated one from the Alexandria database", "space_group": "C2/m", "cell": {"a": 15.888, "b": 4.761, "c": 11.734, "beta": 119.7}, "sites": [["Rb", "2a", 0, 0, 0], ["Rb", "4i", 0.2041, 0, 0.8094], ["Rb", "4i", 0.3935, 0, 0.6068], ["Br", "2c", 0, 0, 0.5], ["Cl", "4i", 0.2026, 0, 0.2981], ["Cl", "4i", 0.4023, 0, 0.1017]]}}, "notes_on_the_results": {"notes": ["The RbCl in the mixture lies 5 meV per atom below its usual form, which is in space group Fm-3m (COD 9009736).", "The RbBr in the mixture lies 3 meV per atom below its usual form, which is in space group Fm-3m (COD 9009737).", "The relaxed crystal is itself among the listed phases, one from Alexandria.", "No moments survive from a start with parallel spins.", "The band gap is direct, at Γ."], "on_the_method": {"known_error": "On compounds with a large volume per atom in our tests, it missed measured formation enthalpies by 0.06 eV per atom and volumes by 1.7% on average. Its competing phases and elements may have used any of our builds. Put on one zero, their energies agreed within 0.13 meV per atom in nine of ten, but about one magnetic run in fifty ended in another state."}}, "run_times": {"relaxation_and_ground_state": ["The learned potential PET-MAD, first guess at the structure, which DFT may not use (10 atoms): 10 s on 4 vCPUs (Intel Xeon).", "r²SCAN+rVV10 single point (10 atoms, 30 k-points, spin-polarised): 8 s on 4 vCPUs (AMD EPYC).", "r²SCAN+rVV10 relaxation, 2 runs (10 atoms): 5 s (30 k-points, 5 steps) and 6 s (108 k-points, 2 steps) on 16 vCPUs (AMD EPYC).", "r²SCAN+rVV10 single point with band energies (10 atoms, 30 k-points, bands at 63 k-points): 7 s on 16 vCPUs (AMD EPYC).", "r²SCAN+rVV10 single point with band energies (10 atoms, 30 k-points, bands at 5 k-points): 6 s on 4 vCPUs (AMD EPYC).", "Together these used 6.4 vCPU-minutes."]}}